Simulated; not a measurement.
{"formula": "TlIn4Cl5", "space_group": "I4/m", "property": "refractive index and optical absorption", "method": {"name": "r²SCAN+rVV10 by independent particles, moved to HSE06's gap, without excitons, local fields, phonons or spin–orbit coupling", "program": "dft", "known_error": "In our tests on 54 crystals with direct gaps over 1.2 eV, it missed the refractive index measured below the gap by 3% on average, while Abbe numbers were about a quarter too high, and absorption near the edge was often only half the measured."}, "notes": ["The onsets share the error of HSE06's gap. In our tests on 31 oxides and halides of Zn, Cd, Ga, In, Ge, Sn or Sb, HSE06's gap was nearly always narrower than the measured one, by 0.55 eV on average.", "In our tests on five halides of Tl or Pb, HSE06's gap with the coupling was 0.4 to 1.0 eV narrower than the measured one.", "Coordinates of k are in the reciprocal axes of the conventional cell.", "The remaining notes are on the crystal's structure and ground state.", "Without spin–orbit coupling, the gap in r²SCAN+rVV10 of a halide of Tl or Pb is typically about 10% too narrow."], "caution": "Some of these results are doubtful; see the notes after them.", "values": {"refractive_index_at_long_wavelengths": 2.28, "electronic_permittivity": 5.22, "refractive_index_at_589_nm": 2.62, "refractive_index_at_589_nm_by_polarisation": {"across c": 2.62, "along c": 2.64}, "birefringence_at_long_wavelengths": 0.005, "birefringence_at_589_nm": 0.02, "abbe_number": null, "onset_of_direct_absorption_at_1_per_μm_eV": 1.98, "onset_above_band_gap_eV": 0.01, "onset_of_direct_absorption_at_10_per_μm_eV": 2.9, "direct_absorption_at_589_nm_per_μm": 3.9, "efficiency_of_an_ideal_solar_cell_0.5_μm_thick_by_direct_absorption_percent": 22.8}, "structure": {"cell": {"a": 10.01, "c": 6.322}, "sites": [["Tl", "2a", 0, 0, 0], ["In", "8h", 0.2012, 0.399, 0], ["Cl", "2b", 0, 0, 0.5], ["Cl", "8h", 0.0931, 0.6923, 0]], "relaxed_in": "r²SCAN+rVV10", "starting_structure": "a calculated one from the Alexandria database"}, "ground_state": {"method": "r²SCAN+rVV10", "program": "dft", "energy_above_hull_meV_per_atom": 92, "magnetic_order": "none"}, "notes_on_the_results": {"notes": ["Every transition is moved up by 0.48 eV, which makes the least direct gap 1.98 eV, as in HSE06. That is also its band gap.", "The transition across r²SCAN+rVV10's least direct gap, at the zone-boundary point k = (0.5, 0, 0.5), is allowed: its Kane energy 2|p|²/m is 1.75 eV, as a mean over polarisations (1.7 across c and 1.8 along c).", "Up to 9 eV, the mean ε₂, smoothed by 0.1 eV, has peaks of 8.6 at 5.5 eV and 4.4 at 7.9 eV.", "Light of 589 nm lies above the direct gap, so the index there is the real part of a complex one, which we haven't tested and which can change fast with the wavelength. The mean index rises by 0.0309 from 656 to 486 nm, for an Abbe number of 52.4, which doesn't count, since the crystal absorbs at or near those wavelengths.", "Sunlight (AM1.5G) offers 15.1 mA/cm² above the band gap of 1.98 eV, of which a film 500 nm thick on a mirror, with no reflection at its front, absorbs 14.8. With only the radiative loss of a perfect absorber with that gap, a film's efficiency would be 22.8%.", "Spin–orbit coupling, which is left out, narrows the least direct gap by 0.07 eV, and may move the onsets by as much."]}, "run_times": {"this_property": ["HSE06 single point with band energies (10 atoms, 45 k-points, bands at 1 k-point): 21 s on 16 vCPUs (Intel Xeon).", "r²SCAN+rVV10 single point with independent-particle optics (10 atoms, 48 k-points, 12-point k-mesh for the optics, 106 bands, k·p interpolation between the k-points): 67 s on 4 vCPUs (Intel Xeon).", "r²SCAN+rVV10 single point with independent-particle optics (10 atoms, 48 k-points, 1 k-point for the optics, 17 empty bands): 40 s on 4 vCPUs (Intel Xeon).", "Together these used 13 vCPU-minutes."]}}